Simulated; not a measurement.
{"reaction": "[Mn(H₂O)₆]³⁺ + SO₄²⁻ ⇌ [Mn(SO₄)(H₂O)₅]⁺ + H₂O", "what": "Binding of SO₄²⁻, to give Mn(III) with 1 × sulfate, at a net charge of +1", "ligand": {"name": "sulfate", "as_a_neutral_molecule": "H₂SO₄", "SMILES_without_its_movable_protons,_and_with_its_donors_numbered": "[O-:1]S([O-:2])(=[O:3])=[O:4]"}, "about": "An equilibrium in water at 25 °C and infinite dilution, of the sort that decides what wet etches, cleans and polishes dissolve and keep in solution. A complex here has one central atom, and is given in its lowest form found, with whatever number of bound waters that has. Ions and ligands are crossed to fill series, so many of these species would really precipitate, polymerise or react further, or form too slowly to be seen, and none of that is considered.", "series": ["Binding of SO₄²⁻, to give M(III) with 1 × sulfate, at a net charge of +1", "Binding of L, with a charge of −2, to give Mn(III) with 1 × L, at a net charge of +1", "Binding of SO₄²⁻, to give Mn(III) with n × sulfate, at a net charge of +3 − 2n"], "method": {"solvent": "There are two models of the water, both inside a continuum. The fuller one gives each solute 12 explicit outer waters, beyond any that are bound to its centre. The other has no outer waters. The continuum has no hydrogen bonds, and hydrates small or highly charged ions too weakly, so without outer waters a reaction that neutralises charge is often too favourable by many powers of ten.", "structures": "The learned potential OrbMol-v2, with a cheap continuum and corrections from DFT, searched the number of bound waters, the donors, the protons' places, the shape and the conformation. The lowest forms were then relaxed in B3LYP-D4 by PySCF, in C-PCM water with SMD's radii, with def2-SVP on H to F, def2-TZVP on heavier atoms (less the main groups' f functions), and diffuse functions on N, chalcogens and halogens. They were ranked by their free energy in ωB97M-V, the main method, less 8 kJ/mol for each bound water, which is our estimate of its gain from outer waters. The lowest was given outer waters, as were any close second and any likely form with one or two more bound waters, which may last only among outer ones. The lowest of those was then taken, by that method and the potential's vibrations, or by DFT's own where those were in doubt. It's used in every method. The model with no outer waters uses the form from which that cluster was begun, which needn't be its own lowest. Except under its clusters, a species is described below as it is with no outer waters.", "outer_waters": "The learned potential searched about 250 arrangements of the outer waters on that form, and B3LYP-D4 relaxed the whole of the likeliest cluster in which the solute keeps its protons and ligands. Its vibrations are from one-sided differences of DFT's forces, less the potential's estimate of their anharmonic error. A solute X has the chemical potential of X(H₂O)₁₂, less that of (H₂O)₁₂ at a twelfth of the liquid's concentration. One minimum so stands for the liquid's many arrangements. Bound waters may come off as it relaxes, which leaves more than 12 outer ones, and those further ones are subtracted at water's own chemical potential. The solute's conformation isn't searched again among the waters, so it may keep an inner hydrogen bond that they would really open. A free ligand, or an ion with only water's ligands, usually has the mean of two or three independent searches. Any CCSD(T) value with outer waters is ωB97M-V's, plus what CCSD(T) changes in the reaction without them, in which each proton is for this counted as H₃O⁺ less H₂O. There is none if a species has another form among the waters.", "free_energies": "All methods share the terms for nuclear motion: a rigid rotor with B3LYP-D4's unscaled harmonic vibrations, from differences of its forces, with Grimme's free-rotor entropy for modes under about 100 cm⁻¹. Small imaginary wavenumbers, which waters' nearly free turns often give, count as real. The terms include the spin's multiplicity and the symmetry number, which for a complex and its clusters is that of its donors on the nearest ideal polyhedron, halved if it's chiral and its ligand isn't. A linear complex has the whole molecule's, if that is larger. Other forms, conformers and orbital degeneracy aren't counted. Solutes are at 1 mol/L, and water is the pure liquid.", "stand_ins": "So it searched again, with a closed-shell element standing in for the centre, for the forms of [Mn(SO₄)(H₂O)₅]⁺. DFT relaxed both results with the real element, and the second was taken if it was clearly lower or a new form.", "energies": "Final energies are single points by PySCF, in the def2-TZVPD basis with density fitting, in SMD's continuum of water at 25 °C, with SMD18's radii for Br and I and at least 2 Å for each metal. Elements past Kr have def2's scalar-relativistic core potentials, and there is no other relativity, no spin–orbit coupling and no counterpoise correction. The second continuum is C-PCM, with 1.2 times the van der Waals radii (1.32 Å for H, and at least 2.4 Å for metals) and no surface tensions. The values in a vacuum are on the same structures. There most ions with two or more negative charges don't bind their last electrons, which only the basis holds in. Open shells are unrestricted. Several fillings of the centre's open shell were tried where its levels lie close.", "water": "With outer waters, a water molecule's chemical potential is the step from (H₂O)₁₂ to (H₂O)₁₃, by the means of about 16 searches of each. Without them, it's that of one molecule in the continuum, at 55.34 mol/L.", "properties": "Charges, spins and Wiberg's bond orders are of ωB97M-V's orbitals in SMD, in intrinsic atomic orbitals that are built on the free atoms' Hartree–Fock orbitals. The frontier levels are that calculation's too, where the lowest empty one is often a diffuse state, and the dipole is about the centre of mass.", "tests": "Of 464 species that were searched again with twice the starts, 13 came out over 14 kJ/mol lower with outer waters, which is 2.5 powers of ten in a constant, and 13 as much higher. The largest fall was 25 kJ/mol. Of 925 searches of outer waters on ions that had several, 1 ended over 25 kJ/mol above their middle one, or the lower of two. Such a stray is left out, but wouldn't be noticed in a complex with a ligand, which nearly always has only one. In 189 reactions with no outer waters, ωB97M-V/def2-QZVPPD was 2.9 kJ/mol from the main method on average (4.2% of their free energies' mean size). In 189 reactions with no outer waters, ωB97M-V by Psi4 was 0.9 kJ/mol from the main method on average (1.3% of their free energies' mean size).", "runs": "The runs below include those on rival forms, whose warnings needn't apply to the forms that are used."}, "results": [{"model": "with 12 outer waters", "equation": "[Mn(H₂O)₆]³⁺ + SO₄²⁻ ⇌ [Mn(SO₄)(H₂O)₅]⁺ + H₂O", "known_error": "Against 553 binding constants that were measured, or follow from measured constants, ωB97M-V's values with 12 outer waters were 2.5 powers of ten off on average (50% of their mean size), with a mean error of +1.8. The other methods' average misses were: PBE0-D3(BJ) 3.3, r²SCAN-D4 2.9, CCSD(T) 2.5 (on 131). Between like-charged cases that differ only in the ion or the ligand, the 2741 changes were off by 67% of their measured mean size, and 92% of the 1754 of a power of ten or more had the right sign. Within one oxidation state, the 2708 changes were off by 67% of their measured mean size, and 92% of the 1736 of a power of ten or more had the right sign. The check of ωB97M-V, whose marks were 2 powers of ten, 50% and 85%, was missed. For the 270 with a ligand that we class, like this one, as binding by one donor, the mean error was +0.3, with a standard deviation of 1.9. For the 22 with this case's charges, the mean error was +1.6, with a standard deviation of 1.7. For the 4 with this ion, the mean error was −0.1. For the 24 with this ligand, the mean error was +0.9, with a standard deviation of 1.7.", "scatter": "Independent searches of one solute's outer waters scatter by about 6 kJ/mol, which here is a standard deviation of about 1.3 in the value.", "log₁₀ K of binding": {"ωB97M-V": 8.8, "PBE0-D3(BJ)": 11.1, "r²SCAN-D4": 10.1}, "agreement": "The 3 methods agree in sign, and span 2.3, or 26% of ωB97M-V's value. They share the structures and the model of the water, whose errors aren't in that spread."}, {"model": "with no outer waters", "equation": "[Mn(H₂O)₆]³⁺ + SO₄²⁻ ⇌ [Mn(SO₄)(H₂O)₅]⁺ + H₂O", "known_error": "Against 553 binding constants that were measured, or follow from measured constants, ωB97M-V's values with no outer waters were 9.3 powers of ten off on average (185% of their mean size), with a mean error of +9.3. The other methods' average misses were: PBE0-D3(BJ) 10.0, r²SCAN-D4 10.1, LC-ωPBE-D3(BJ) 10.4, CCSD(T) 9.1 (on 188). Between like-charged cases that differ only in the ion or the ligand, the 2741 changes were off by 121% of their measured mean size, and 93% of the 1754 of a power of ten or more had the right sign. Within one oxidation state, the 2708 changes were off by 120% of their measured mean size, and 93% of the 1736 of a power of ten or more had the right sign. The check of ωB97M-V, whose marks were 2 powers of ten, 50% and 85%, was missed. For the 270 with a ligand that we class, like this one, as binding by one donor, the mean error was +6.9, with a standard deviation of 5.1. For the 22 with this case's charges, the mean error was +14.4, with a standard deviation of 6.3. For the 4 with this ion, the mean error was +18.1. For the 24 with this ligand, the mean error was +8.6, with a standard deviation of 3.5.", "log₁₀ K of binding": {"ωB97M-V": 22.5, "PBE0-D3(BJ)": 24.3, "r²SCAN-D4": 26.1, "LC-ωPBE-D3(BJ)": 22.6}, "agreement": "The 4 methods agree in sign, and span 3.6, or 16% of ωB97M-V's value. They share the structures and the model of the water, whose errors aren't in that spread.", "in_another_continuum": {"ωB97M-V in C-PCM": 35.7}}], "free_energy's_parts_kJ_per_mol": {"ωB97M-V energy in a vacuum": -2539.3, "ωB97M-V SMD solvation": 2399.4, "B3LYP-D4 nuclear motion, with spin and symmetry": 11.6, "total with no outer waters": -128.3, "ωB97M-V change to the model with outer waters": 78.2, "total with 12 outer waters": -50.1}, "species": [{"species": "[Mn(H₂O)₆]³⁺", "spin": "quintet", "spins_tried": ["quintet"], "ωB97M-V_⟨S²⟩": 6.028, "coordination_number": 6, "shape": "octahedral", "bonds_to_the_centre": [{"donor": "H₂O", "B3LYP-D4_lengths_Å": [1.959, 1.96, 1.96, 1.968, 2.158, 2.159], "ωB97M-V_bond_orders": [0.37, 0.37, 0.37, 0.36, 0.2, 0.19]}], "ωB97M-V_charges_e": {"Mn": 1.8, "H₂O, on average": 0.2}, "ωB97M-V_spin_on_the_centre": 3.86, "most_positive_proton": {"on": "O", "ωB97M-V_charge_e": 0.467, "B3LYP-D4_bond_length_Å": 0.977}, "ωB97M-V_levels_eV": {"highest filled": -11.719, "lowest empty": -2.936}, "ωB97M-V_dipole_D": 3.14, "ωB97M-V_SMD_solvation_energy_kJ_per_mol": -1987.3, "B3LYP-D4_zero_point_energy_kJ_per_mol": 394.2, "symmetry_number": 24, "searched": {"relaxations by the learned potential": 264, "constitutions ranked by DFT": 7, "forms that DFT began to relax": 6}, "its_clusters_with_outer_waters": [{"hydrogen_bonds_given_to_the_outer_waters": 12, "hydrogen_bonds_taken_from_them": 2, "ωB97M-V_charge_on_them_e": 1.04, "B3LYP-D4_bonds_to_the_centre_Å": {"H₂O": [1.926, 1.937, 1.943, 1.98, 2.192, 2.28]}, "ωB97M-V_chemical_potential_less_that_with_no_outer_waters_kJ_per_mol": -107.9}, {"hydrogen_bonds_given_to_the_outer_waters": 11, "hydrogen_bonds_taken_from_them": 2, "ωB97M-V_charge_on_them_e": 0.99, "B3LYP-D4_bonds_to_the_centre_Å": {"H₂O": [1.933, 1.938, 1.944, 1.977, 2.217, 2.255]}, "ωB97M-V_chemical_potential_less_that_with_no_outer_waters_kJ_per_mol": -108.4}, {"hydrogen_bonds_given_to_the_outer_waters": 12, "hydrogen_bonds_taken_from_them": 1, "ωB97M-V_charge_on_them_e": 1.03, "B3LYP-D4_bonds_to_the_centre_Å": {"H₂O": [1.927, 1.945, 1.957, 1.99, 2.166, 2.262]}, "ωB97M-V_chemical_potential_less_that_with_no_outer_waters_kJ_per_mol": -102.8}]}, {"species": "SO₄²⁻", "spin": "singlet", "ωB97M-V_most_negative_donor's_charge_e": -1.14, "ωB97M-V_levels_eV": {"highest filled": -9.054, "lowest empty": 1.174}, "ωB97M-V_dipole_D": 0.01, "ωB97M-V_SMD_solvation_energy_kJ_per_mol": -984.4, "B3LYP-D4_zero_point_energy_kJ_per_mol": 39.5, "symmetry_number": 12, "searched": {"relaxations by the learned potential": 176, "constitutions ranked by DFT": 1, "forms that DFT began to relax": 1}, "its_clusters_with_outer_waters": [{"hydrogen_bonds_given_to_the_outer_waters": 0, "hydrogen_bonds_taken_from_them": 10, "ωB97M-V_charge_on_them_e": -0.57, "ωB97M-V_chemical_potential_less_that_with_no_outer_waters_kJ_per_mol": -30.4}, {"hydrogen_bonds_given_to_the_outer_waters": 0, "hydrogen_bonds_taken_from_them": 9, "ωB97M-V_charge_on_them_e": -0.55, "ωB97M-V_chemical_potential_less_that_with_no_outer_waters_kJ_per_mol": -24.2}, {"hydrogen_bonds_given_to_the_outer_waters": 0, "hydrogen_bonds_taken_from_them": 10, "ωB97M-V_charge_on_them_e": -0.57, "ωB97M-V_chemical_potential_less_that_with_no_outer_waters_kJ_per_mol": -30.1}]}, {"species": "[Mn(SO₄)(H₂O)₅]⁺", "spin": "quintet", "spins_tried": ["quintet"], "ωB97M-V_⟨S²⟩": 6.04, "coordination_number": 6, "shape": "octahedral", "opposite_each_other": ["H₂O and H₂O", "H₂O and H₂O", "H₂O and sulfuryl O of SO₄"], "bonds_to_the_centre": [{"donor": "sulfuryl O of SO₄", "B3LYP-D4_lengths_Å": [1.837], "ωB97M-V_bond_orders": [0.63]}, {"donor": "H₂O", "B3LYP-D4_lengths_Å": [1.982, 2.025, 2.052, 2.164, 2.185], "ωB97M-V_bond_orders": [0.31, 0.31, 0.27, 0.21, 0.18]}], "ωB97M-V_charges_e": {"Mn": 1.73, "SO₄": -1.39, "H₂O, on average": 0.13}, "ωB97M-V_spin_on_the_centre": 3.86, "most_positive_proton": {"on": "O", "ωB97M-V_charge_e": 0.46, "B3LYP-D4_bond_length_Å": 0.975}, "ωB97M-V_levels_eV": {"highest filled": -10.519, "lowest empty": -2.171}, "ωB97M-V_dipole_D": 29.22, "ωB97M-V_SMD_solvation_energy_kJ_per_mol": -541.5, "B3LYP-D4_zero_point_energy_kJ_per_mol": 374.1, "symmetry_number": 4, "searched": {"relaxations by the learned potential": 440, "constitutions ranked by DFT": 30, "forms that DFT began to relax": 18}, "other_forms": [{"form": "[Mn(HSO₄)(OH)(H₂O)₄]⁺", "spin": "quintet", "shape": "octahedral", "donors": {"sulfuryl O of HSO₄": 1, "OH": 1, "H₂O": 4}, "the_ligands'_movable_protons_are_on": {"sulfuryl O": 1}, "free_energy_above_it_with_no_outer_waters_kJ_per_mol": {"ωB97M-V": 0.4, "PBE0-D3(BJ)": 2.9, "r²SCAN-D4": 3.8, "LC-ωPBE-D3(BJ)": 0.9}}, {"form": "[Mn(SO₄)(H₂O)₄]⁺", "spin": "quintet", "shape": "octahedral", "donors": {"sulfuryl O of SO₄": 2, "H₂O": 4}, "free_energy_above_it_with_no_outer_waters_kJ_per_mol": {"ωB97M-V": -4.1, "PBE0-D3(BJ)": -2.3, "r²SCAN-D4": 0.1, "LC-ωPBE-D3(BJ)": -6.5}}], "B3LYP-D4_harmonic_wavenumbers_cm⁻¹": "26 64 86 101 107 108 117 128 147 153 172 183 196 222 224 246 296 318 336 356 362 380 416 428 438 475 484 517 546 557 572 587 640 662 684 766 791 811 917 1013 1134 1214 1568 1570 1572 1581 1592 3206 3408 3692 3715 3744 3757 3766 3780 3791 3822", "B3LYP-D4_atoms_Å": "Mn 0.000 0.000 0.000; O 0.477 1.585 0.798; S 0.600 3.034 0.163; O -0.730 3.335 -0.391; O 0.974 3.886 1.272; O 1.623 2.937 -0.883; O -1.628 0.889 -0.812; O -1.254 -0.592 1.688; O 1.554 -0.928 0.966; O 1.248 0.392 -1.723; O -0.480 -1.702 -0.895; H -1.010 -1.408 2.155; H 1.986 -1.663 0.496; H 0.237 -2.167 -1.366; H -1.834 0.633 -1.728; H 1.546 1.333 -1.664; H -2.209 -0.655 1.521; H -1.511 1.881 -0.794; H -0.942 -2.366 -0.350; H 2.265 -0.337 1.272; H 0.814 0.297 -2.587", "forms_compared_with_outer_waters": {"about": "Each is from its own search, and as DFT left it. Their free energies are by ωB97M-V and the learned potential's vibrations, and are unsure by about 10 kJ/mol. ", "forms": [{"form": "[Mn(SO₄)(H₂O)₅]⁺", "spin": "quintet", "shape": "octahedral", "donors": {"sulfuryl O of SO₄": 1, "H₂O": 5}, "free_energy_kJ_per_mol": 0}, {"form": "[Mn(HSO₄)(OH)(H₂O)₄]⁺", "spin": "quintet", "shape": "octahedral", "donors": {"sulfuryl O of HSO₄": 1, "OH": 1, "H₂O": 4}, "the_ligands'_movable_protons_are_on": {"sulfuryl O": 1}, "free_energy_kJ_per_mol": 44}]}, "its_clusters_with_outer_waters": [{"hydrogen_bonds_given_to_the_outer_waters": 7, "hydrogen_bonds_taken_from_them": 4, "ωB97M-V_charge_on_them_e": 0.54, "B3LYP-D4_bonds_to_the_centre_Å": {"sulfuryl O of SO₄": [1.894], "H₂O": [1.925, 1.951, 1.955, 2.258, 2.268]}, "ωB97M-V_chemical_potential_less_that_with_no_outer_waters_kJ_per_mol": -65.4}], "the_first_cluster's_B3LYP-D4_atoms_Å": "Mn 0.000 0.000 0.000; O 0.192 1.447 1.207; S 0.110 2.977 0.993; O -1.230 3.243 0.412; O 0.262 3.568 2.318; O 1.174 3.361 0.061; O -1.572 0.859 -0.781; O -1.426 -1.073 1.400; O 1.523 -0.843 0.880; O 1.396 1.056 -1.426; O -0.136 -1.492 -1.210; H -1.744 -0.506 2.161; H 1.654 -1.836 0.771; H 0.679 -1.884 -1.647; H -1.732 0.795 -1.795; H 1.477 1.983 -1.108; H -1.016 -1.853 1.805; H -1.649 1.805 -0.497; H -0.977 -1.710 -1.741; H 1.659 -0.605 1.857; H 1.097 1.094 -2.368; O 0.111 1.549 4.345; H -0.759 1.163 4.091; H 0.213 2.305 3.731; O -1.998 0.570 -3.280; H -1.102 0.660 -3.676; H -2.168 -0.398 -3.222; O -2.324 -2.022 -2.460; H -2.925 -2.031 -1.671; H -2.362 -2.919 -2.873; O -3.671 -1.781 -0.117; H -2.904 -1.565 0.463; H -4.062 -2.580 0.268; O 1.907 -3.413 0.455; H 2.066 -3.331 -0.513; H 2.741 -3.738 0.828; O 3.680 -0.420 -1.918; H 2.953 0.187 -1.645; H 4.256 -0.494 -1.142; O 0.637 0.956 -4.046; H 1.097 0.225 -4.491; H 0.825 1.739 -4.588; O 1.936 -0.212 3.368; H 1.927 -0.983 3.955; H 1.259 0.416 3.744; O -2.279 0.514 3.364; H -2.931 0.122 3.966; H -2.737 1.282 2.926; O -3.385 2.582 2.031; H -2.647 2.898 1.462; H -3.618 3.338 2.590; O 2.067 -2.556 -2.149; H 2.744 -1.824 -2.141; H 2.103 -2.966 -3.026; O -2.398 -4.503 -3.623; H -2.538 -4.460 -4.583; H -1.562 -4.985 -3.520"}], "run_times": ["a search by a learned potential (OrbMol-v2, with a cheap continuum), with single points by B3LYP-D4 in C-PCM water in PySCF, 3 runs (3 to 22 atoms): 18 to 271 s each on 8 vCPUs (AMD EPYC).", "relaxation of the likeliest forms by B3LYP-D4 in C-PCM water, in PySCF (22 atoms): 941 s on 8 vCPUs (AMD EPYC).", "a search by a learned potential (OrbMol-v2, with a cheap continuum), with single points and forces by B3LYP-D4 in C-PCM water in PySCF (22 atoms): 179 s on 8 vCPUs (Intel Xeon).", "relaxation of the likeliest forms by B3LYP-D4 in C-PCM water, in PySCF, 2 runs (3 to 5 atoms): 17 to 28 s each on 4 vCPUs (AMD EPYC).", "vibrations by B3LYP-D4 in C-PCM water, in PySCF, 2 runs (3 to 5 atoms): 5 to 33 s each on 4 vCPUs (AMD EPYC).", "def2-TZVPD single points in PySCF, in four functionals in SMD water, and in ωB97M-V also in C-PCM and a vacuum, 9 runs (3 to 21 atoms): 11 to 1,155 s each on 4 vCPUs (AMD EPYC, Intel Xeon).", "vibrations by B3LYP-D4 in C-PCM water, in PySCF, 4 runs (18 to 21 atoms): 348 to 1,410 s each on 16 vCPUs (AMD EPYC, Intel Xeon).", "a search of outer waters by a learned potential (OrbMol-v2, with a cheap continuum), 8 runs (41 to 57 atoms): 677 to 1,739 s each on 32 vCPUs (AMD EPYC, Intel Xeon).", "relaxation with outer waters by B3LYP-D4 in C-PCM water, in PySCF, 6 runs (41 to 55 atoms): 546 to 1,236 s each on 16 vCPUs (AMD EPYC, Intel Xeon).", "vibrations with outer waters by B3LYP-D4 in C-PCM water, in PySCF, 16 runs (41 to 57 atoms): 1,433 to 6,713 s each on 32 vCPUs (AMD EPYC, Intel Xeon).", "def2-TZVPD single points in PySCF, in three functionals in SMD water, 6 runs (41 to 55 atoms): 486 to 1,653 s each on 16 vCPUs (AMD EPYC).", "a search by a learned potential (OrbMol-v2, with a cheap continuum), with single points and forces by B3LYP-D4 in C-PCM water in PySCF (21 atoms): 451 s on 16 vCPUs (AMD EPYC).", "relaxation of the likeliest forms by B3LYP-D4 in C-PCM water, in PySCF, 2 runs (21 atoms): 1,266 to 1,777 s each on 16 vCPUs (AMD EPYC).", "a search by a learned potential (OrbMol-v2, with a cheap continuum and a closed-shell stand-in for the centre), with single points and forces by B3LYP-D4 in C-PCM water in PySCF (21 atoms): 729 s on 16 vCPUs (AMD EPYC).", "relaxation with outer waters by B3LYP-D4 in C-PCM water, in PySCF, 2 runs (57 atoms): 2,016 to 2,921 s each on 32 vCPUs (AMD EPYC, Intel Xeon).", "def2-TZVPD single points in PySCF, in three functionals in SMD water, 2 runs (57 atoms): 1,421 to 1,611 s each on 32 vCPUs (AMD EPYC, Intel Xeon)."]}